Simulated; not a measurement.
{"formula": "ZrCuGeAs", "space_group": "P4/nmm", "property": "electric field gradients and quadrupole couplings", "method": {"name": "r²SCAN", "program": "dft", "known_error": "In our tests on 74 crystals, 83 quadrupole couplings of various elements lay typically 10% from the measured ones, and within 25% four times in five, though small ones can be far off."}, "notes": ["The gradients are for atoms at rest. Vzz is the tensor's principal value of largest size. A coupling is the size of eQVzz/h, for the isotope's tabulated quadrupole moment Q (Stone, IAEA, INDC(NDS)-0833, 2021)."], "caution": "Some of these results are doubtful; see the notes after them.", "values": {"sites": {"Zr": {"Vzz_1e21_V_per_m2": 1.15, "asymmetry": 0.0, "isotope": "91Zr", "quadrupole_coupling_size_MHz": 4.89, "highest_NQR_line_MHz": 1.47}, "Cu": {"Vzz_1e21_V_per_m2": 1.35, "asymmetry": 0.0, "Vzz_axis": "along c", "isotope": "63Cu", "quadrupole_coupling_size_MHz": 7.17, "highest_NQR_line_MHz": 3.58}, "Ge": {"Vzz_1e21_V_per_m2": -14.7, "asymmetry": 0.0, "isotope": "73Ge", "quadrupole_coupling_size_MHz": 69.8, "highest_NQR_line_MHz": 11.6}, "As": {"Vzz_1e21_V_per_m2": 8.86, "asymmetry": 0.0, "isotope": "75As", "quadrupole_coupling_size_MHz": 66.6, "highest_NQR_line_MHz": 33.3}}}, "structure": {"origin_choice": 2, "cell": {"a": 3.712, "c": 9.669}, "sites": [["Zr", "2c", 0.25, 0.25, 0.2733], ["Cu", "2a", 0.75, 0.25, 0], ["Ge", "2b", 0.75, 0.25, 0.5], ["As", "2c", 0.25, 0.25, 0.8262]], "relaxed_in": "r²SCAN", "starting_structure": "a calculated one from the Materials Project"}, "ground_state": {"method": "r²SCAN", "program": "dft", "energy_above_hull_meV_per_atom": 2, "magnetic_order": "none"}, "notes_on_the_results": {"notes": ["By Löwdin's projections, Cu's d orbitals hold 9.75 electrons, and dxy + dx²−y² − (dxz + dyz)/2 − dz² is +0.02, with z along the axis of Vzz. These counts move charge from anions to cations, so they compare only between sites with like neighbours, and to about 0.03 electron. A positive imbalance makes Vzz more positive, but uneven p orbitals, which aren't counted, often outweigh it.", "At Zr, Ge and As, a coarser mesh of k-points may change the gradient by up to a quarter, or by 0.04 × 10²¹ V/m² where it is small."]}, "run_times": {"this_property": ["r²SCAN single point with electric field gradients (8 atoms, 2,904 k-points): 11 s on 16 vCPUs (AMD EPYC).", "r²SCAN single point with electric field gradients (8 atoms, 1,440 k-points): 40 s on 4 vCPUs (Intel Xeon).", "r²SCAN single point (8 atoms, 845 k-points): 34 s on 4 vCPUs (Intel Xeon).", "Together these used 7.9 vCPU-minutes."]}}